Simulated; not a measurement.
{"subject": "Diffusion of one Ni adatom on Au(111) under 1.5% of biaxial tension", "series": ["Adatoms on Au(111) under 1.5% of biaxial tension, in which the adatom changes", "Ni adatoms on Au(111), under strain, in which the biaxial strain changes"], "substrate": "The cell has Au₆₄ and one adatom, in 11.77 × 11.77 Å at 60°, and is 22.6 Å high. It was cut from the fcc crystal (a = 4.101 Å in r²SCAN+rVV10), with close-packed rows along x, and its lowest 32 atoms are held. The clean slab was relaxed in each semilocal method, also from one random shake, which found nothing lower by over 0.02 eV. No other reconstruction was tried, whatever the real face does.", "method": {"r²SCAN+rVV10": "Plane-wave PAW in the DFT code, with a cutoff of 510 eV (the middle of a smooth one), 3 × 3 k-points centred on Γ, Gaussian smearing of 0.15 eV extrapolated to zero, and a dipole correction. Spin is collinear, with a free moment. Each site and saddle is converged to 0.03 eV/Å on DFT's own forces, and each saddle's DFT curvature along its path is negative or nearly zero, unless a doubt says otherwise. Forces had an SCF tolerance of 1e-6 eV an atom, which is looser than the default. Each energy had the default, and the program's search for lower electronic states.", "PBEsol": "Converged in the same way at its own lattice constant (-0.4%), with a cutoff of 420 eV. Its points began at r²SCAN+rVV10's, and it had no search of its own for other sites or paths.", "RPBE": "Converged in the same way at its own lattice constant (+2.4%), with a cutoff of 420 eV. Its points began at r²SCAN+rVV10's, and it had no search of its own for other sites or paths.", "search": "The learned potential PET-OMat-S v1.0.0, corrected to this case's 25 r²SCAN+rVV10 points, proposed the structures. From 6 unlike places it found 2 sites and traced 2 paths between sites, and 4 exchanges with one surface atom, of which DFT followed the lowest if it came within about 0.6 eV of the hops. Every energy here is DFT's, but which sites a saddle joins, and the stability of each point in other directions, rest on that corrected potential.", "left_out": "The energies have no zero-point or thermal part, and no spin–orbit coupling. The cell is neutral, and the surface has no defects but those named."}, "known_errors": ["No measurement on a strained, capped, alloyed or partly covered metal was compared. Against 87 measured barriers on flat faces, mostly of metals, r²SCAN+rVV10's median error is 26% (0.08 eV), more often too high than too low, which misses our mark of 20%. Between cases that share an adatom or a substrate and differ by over 0.1 eV, it has the right order in 169 of 186 pairs, with a mean error of 47% of the mean difference. The measurements have errors too, and those of different laboratories sometimes differ severalfold. On the 67 that all three have, the median errors are 25% in r²SCAN+rVV10, 26% in PBEsol and 19% in RPBE.", "Against 26 measured adsorption energies of metal atoms, nearly all on metals, r²SCAN+rVV10's median error is 26% (0.53 eV; always guessing the measured median gives 15%), and it binds too strongly in 21. That misses our mark of 10%.", "A harder search from other starts, begun on another potential, was made for 24 random cases of this sort. It changed none of 31 barriers by over 0.03 eV, and 2 more had a value in only one of the searches. Rearranged structures are only met by chance, and it met one over 0.1 eV below the usual search's lowest in 1 of those cases. In one its lowest site was 1.6 eV (20%) higher.", "In 15 random cases on flat metals, two more layers with a finer k-mesh and more vacuum changed barriers by a mean of 0.01 eV (2% of their mean size) and at most 0.03 eV, and adsorption energies by a mean of 0.04 eV (1% or less of their mean size) and at most 0.14 eV. In 1 case the larger cell gave no barrier. In one more the two cells' lowest sites were unlike structures, 2.8 eV apart.", "In 11 random cases on flat metals, a wider cell changed barriers by a mean of 0.01 eV (3% of their mean size) and at most 0.07 eV, and adsorption energies by a mean of 0.04 eV (1% of their mean size) and at most 0.11 eV. In one more the two cells' lowest sites were unlike structures, 1.1 eV apart."], "meanings": "An adsorption energy is from the clean slab and the free atom, and is negative where the atom binds. A barrier for hopping is the highest saddle on the lowest route that was found from the adatom's lowest site to a copy of it, less that site's energy. A structure counts as rearranged, and not as a site, if an atom of the slab has left its place, or if the adatom lies over 2 Å below where it would touch the slab from above (by covalent radii). In an exchange the adatom takes a surface atom's place, and that atom becomes the adatom. Its barrier also counts from the lowest site.", "energies_eV": {"barrier for hopping, in the easiest direction": {"r²SCAN+rVV10": 0.097, "PBEsol": 0.16, "RPBE": 0.119}, "barrier for exchange with a surface atom": {"r²SCAN+rVV10": 0.565, "PBEsol": 0.809, "RPBE": 0.42}, "adsorption energy": {"r²SCAN+rVV10": -3.123, "PBEsol": -3.622, "RPBE": -2.587}}, "agreement_between_methods": ["The barrier for hopping spans 0.063 eV among these 3 methods, or 50% of their mean size.", "The adsorption energy spans 1.035 eV among these 3 methods, or 33% of their mean size.", "Of the easiest hop and exchange, the easiest hop is lower in r²SCAN+rVV10, PBEsol and RPBE.", "They agree on the sign of each energy that more than one of them gives."], "rates_per_second": {"about": "At 25, 100, 250 and 400 °C, for crossing one copy of that saddle from the site that its barrier counts from, by transition-state theory with no tunnelling or recrossing. Every method takes r²SCAN+rVV10's prefactors, which treat the adatom alone, on a held slab, as a quantum harmonic oscillator. The prefactors haven't been checked against measurements, and an error of 0.1 eV in a barrier changes a rate 49-fold at 25 °C and 5.6-fold at 400 °C.", "hopping, in the easiest direction": {"prefactor": "3.7e12, 3.7e12, 3.7e12, 3.7e12 (from vibrations of 4.4, 4.5 and 5.6 THz at the site, and 5.4 and 5.6 THz across the saddle)", "note": "The barrier is under 3 kT from 250 °C in r²SCAN+rVV10 and RPBE, and from 400 °C in PBEsol. The motion is then no longer by separate hops, and the rate is only a scale.", "r²SCAN+rVV10": "8.5e10, 1.8e11, 4.3e11, 6.9e11", "PBEsol": "7.3e9, 2.6e10, 1.1e11, 2.3e11", "RPBE": "3.6e10, 9.1e10, 2.6e11, 4.7e11", "fastest_over_slowest": "12, 7.1, 4, 3"}, "exchange with a surface atom": {"prefactor": "3.7e12, 3.7e12, 3.7e12, 3.7e12 (assumed to be that for hopping in the easiest direction, so these rates may be tenfold off or more)", "r²SCAN+rVV10": "1.0e3, 8.7e4, 1.3e7, 2.2e8", "PBEsol": "7.9e-2, 4.4e1, 5.9e4, 3.2e6", "RPBE": "3.0e5, 7.9e6, 3.3e8, 2.6e9", "fastest_over_slowest": "3.8e6, 1.8e5, 5.6e3, 8.2e2"}}, "routes_in_r²SCAN+rVV10": {"barrier for hopping, in the easiest direction": "Routes of this height span the whole plane. On the corrected potential one of them has 2 moves, of 1.7 and 1.7 Å, and advances by (3.0, 0.0) Å.", "barrier for exchange with a surface atom": "On the corrected potential the Au atom that is pushed out ends 2.6 Å from where the adatom was."}, "sites_and_saddles_in_r²SCAN+rVV10": {"lowest site": {"place": "an fcc hollow (above no atom of the second layer)", "nearest_neighbours_A": "3 Au at 2.46", "height_over_the_clean_slab's_outermost_atom_A": 1.65, "most_displaced_atom_of_the_slab": "Au, by 0.19 Å", "adatom's_Bader_charge_e": 0.4, "adatom's_Hirshfeld_moment_muB": 1.11, "cell's_moment_muB": 0.91, "change_in_the_work_function_eV": -0.34, "atoms_around_the_adatom_A": "Ni 0.00 0.00 0.00; Au -1.63 -0.94 -1.59; Au 1.63 -0.94 -1.59; Au 0.00 1.88 -1.59; Au 2.93 1.69 -1.64; Au -2.94 1.69 -1.64; Au 0.00 -3.39 -1.64"}, "saddle of the hop": {"energy_over_the_lowest_site_eV": 0.097, "place": "a bridge", "nearest_neighbours_A": "2 Au at 2.43, 1 Au at 2.71, 1 Au at 2.91", "height_over_the_clean_slab's_outermost_atom_A": 1.64, "most_displaced_atom_of_the_slab": "Au, by 0.31 Å", "adatom's_Bader_charge_e": 0.4, "adatom's_Hirshfeld_moment_muB": 1.12, "cell's_moment_muB": 1.04, "change_in_the_work_function_eV": -0.33, "adatom's_rough_share_of_the_motion_along_the_path": 0.82, "atoms_around_the_adatom_A": "Ni 0.00 0.00 0.00; Au 0.76 -1.61 -1.66; Au -1.01 1.46 -1.66; Au 1.94 1.14 -1.50; Au -2.15 -1.23 -1.51; Au 0.59 0.35 -3.93"}, "saddle of the exchange": {"energy_over_the_lowest_site_eV": 0.565, "nearest_neighbours_A": "1 Au at 2.36, 2 Au at 2.44", "height_over_the_clean_slab's_outermost_atom_A": 1.16, "most_displaced_atom_of_the_slab": "Au, by 1.63 Å, with its neighbours 1 Ni at 2.36, 2 Au at 2.64, 2 Au at 2.94 Å", "adatom's_Bader_charge_e": 0.46, "adatom's_Hirshfeld_moment_muB": 1.09, "cell's_moment_muB": 1.04, "change_in_the_work_function_eV": -0.06, "adatom's_rough_share_of_the_motion_along_the_path": 0.46, "atoms_around_the_adatom_A": "Ni 0.00 0.00 0.00; Au -2.04 -1.18 0.07; Au 0.40 2.09 -1.20; Au 2.01 -0.70 -1.20; Au 0.13 -2.83 -1.01; Au -2.38 1.53 -1.01; Au -1.10 1.00 -3.45; Au 0.31 -1.45 -3.45; Au 3.32 1.92 -1.19; Au 1.82 1.05 -3.48"}, "end of the exchange": {"nearest_neighbours_A": "1 Au at 2.44, 1 Au at 2.55, 2 Au at 2.69, 1 Au at 2.71, 1 Au at 2.72, 1 Au at 2.86, 1 Au at 2.87", "height_over_the_clean_slab's_outermost_atom_A": -0.28, "most_displaced_atom_of_the_slab": "Au, by 2.07 Å, with its neighbours 1 Ni at 2.44, 1 Au at 2.69, 1 Au at 2.70 Å", "place": "in the place of the atom that it pushed out", "adatom's_Bader_charge_e": 0.45, "adatom's_Hirshfeld_moment_muB": 0.81, "cell's_moment_muB": 0.84, "change_in_the_work_function_eV": -0.11, "atoms_around_the_adatom_A": "Ni 0.00 0.00 0.00; Au -1.30 0.73 1.94; Au 1.27 -0.74 -2.08; Au -0.25 1.79 -1.99; Au -1.67 -0.68 -1.99; Au 2.70 0.12 0.28; Au 1.24 -2.40 0.28; Au 1.20 2.58 0.29; Au -1.64 -2.33 0.30; Au -1.73 2.84 0.31; Au -3.34 0.08 0.31; Au 2.71 1.82 -2.04; Au -0.23 -3.26 -2.04; Au -3.16 1.82 -2.01"}, "other site 1": {"energy_over_the_lowest_site_eV": 0.046, "place": "an hcp hollow (above an atom of the second layer)", "nearest_neighbours_A": "2 Au at 2.47, 1 Au at 2.48", "height_over_the_clean_slab's_outermost_atom_A": 1.67, "most_displaced_atom_of_the_slab": "Au, by 0.18 Å", "adatom's_Bader_charge_e": 0.4, "adatom's_Hirshfeld_moment_muB": 1.13, "cell's_moment_muB": 1.03, "change_in_the_work_function_eV": -0.34, "atoms_around_the_adatom_A": "Ni 0.00 0.00 0.00; Au 0.02 -1.86 -1.62; Au -1.60 0.95 -1.62; Au 1.63 0.94 -1.61; Au -2.93 -1.69 -1.65; Au 0.02 3.42 -1.65; Au 2.97 -1.69 -1.65; Au 0.02 0.01 -3.93"}}, "clean_surface": {"work_function_eV": {"r²SCAN+rVV10": 5.15, "PBEsol": 5.2, "RPBE": 4.91}, "top_layer's_d_band_centre_from_the_Fermi_level_eV": {"r²SCAN+rVV10": {"Au": -3.66}}}, "free_atom": {"moment_muB": {"r²SCAN+rVV10": 2.0, "PBEsol": 2.0, "RPBE": 2.0}}, "run_times": ["r²SCAN+rVV10 relaxation of a bulk metal in the DFT code (1 atoms): 8 s on 8 vCPUs (AMD EPYC).", "r²SCAN+rVV10 relaxation of a clean slab (64 atoms): 347 s on 16 vCPUs (AMD EPYC).", "search for sites and paths on the learned potential PET-OMat-S v1.0.0 (65 atoms): 166 s on 8 vCPUs (AMD EPYC).", "r²SCAN+rVV10 single points that steer the search in the DFT code, 6 runs (65 atoms): 19 to 39 s each on one H100.", "search for sites and paths on the learned potential PET-OMat-S v1.0.0, corrected to the DFT points so far, 5 runs (65 atoms): 200 to 277 s each on 8 vCPUs (AMD EPYC, Intel Xeon).", "r²SCAN+rVV10 points that settle a minimum, and its search for lower states, in the DFT code, 4 runs (65 atoms): 39 to 84 s each on one H100.", "r²SCAN+rVV10 points that settle a saddle, and its search for lower states, in the DFT code, 3 runs (65 atoms): 61 to 110 s each on one H100.", "r²SCAN+rVV10 single point of a clean slab, with the search for lower states, in the DFT code (64 atoms): 894 s on 16 vCPUs (AMD EPYC 9755).", "r²SCAN+rVV10 states of a free atom in the DFT code (1 atoms): 150 s on 8 vCPUs (AMD EPYC).", "r²SCAN+rVV10 single points for the adatom's vibrations in the DFT code, 2 runs (65 atoms): 47 to 176 s each on one H100.", "PBEsol relaxation of a bulk metal in the DFT code (1 atoms): 7 s on 8 vCPUs (AMD EPYC).", "PBEsol relaxation of a clean slab, 2 runs (64 atoms): 46 to 258 s each on 16 vCPUs (AMD EPYC, Intel Xeon).", "PBEsol single point of a clean slab, with the search for lower states, in the DFT code (64 atoms): 450 s on 16 vCPUs (Intel Xeon).", "PBEsol states of a free atom in the DFT code (1 atoms): 58 s on 8 vCPUs (AMD EPYC).", "PBEsol points that settle a minimum, and its search for lower states, in the DFT code, 2 runs (65 atoms): 28 to 57 s each on one H100.", "PBEsol points that settle a saddle, and its search for lower states, in the DFT code, 2 runs (65 atoms): 33 to 45 s each on one H100.", "RPBE relaxation of a bulk metal in the DFT code (1 atoms): 7 s on 8 vCPUs (AMD EPYC).", "RPBE relaxation of a clean slab, 2 runs (64 atoms): 29 to 276 s each on 16 vCPUs (AMD EPYC).", "RPBE single point of a clean slab, with the search for lower states, in the DFT code (64 atoms): 349 s on 16 vCPUs (AMD EPYC).", "RPBE states of a free atom in the DFT code (1 atoms): 18 s on 8 vCPUs (AMD EPYC).", "RPBE points that settle a minimum, and its search for lower states, in the DFT code, 2 runs (65 atoms): 30 to 50 s each on one H100.", "RPBE points that settle a saddle, and its search for lower states, in the DFT code, 2 runs (65 atoms): 35 to 58 s each on one H100."]}